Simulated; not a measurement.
{"formula": "Ga5AlSn", "space_group": "P4/mmm", "property": "Mössbauer parameters", "of": {"nucleus": "119Sn"}, "method": {"name": "r²SCAN", "program": "dft", "known_error": "In our tests its isomer shifts missed 27 measured ones by 0.12 mm/s on average, and its splittings were typically a quarter off, and too large for tin(II)."}, "notes": ["The parameters are for atoms at rest. Velocities are for the γ ray of 23.87 keV. The splitting has the sign of eQVzz, for the excited level's tabulated quadrupole moment Q of −132 mb (Stone, IAEA, INDC(NDS)-0833, 2021).", "The isomer shift is against CaSnO₃ or SnO₂, from the density at the nucleus by a straight line that is fitted to the measured shifts of 27 sites. How well it ranks similar crystals hasn't been tested.", "Spin–orbit coupling is left out, which can move the gradients at and beside Sn. In our tests it moved some heavy elements' by next to nothing, and Bi's in Bi₂Se₃ by over half.", "The remaining notes are on the crystal's structure and ground state.", "r²SCAN puts grey tin, the reference for Sn, about 0.1 eV per atom too far below white tin, the metal (against the real difference in Mehl et al., arXiv:2010.07168). So a metal's formation energy can be about 0.1 eV too high for each Sn atom, as our fit to measured intermetallics also finds, with a wide scatter. That changes its energy above the hull only where elemental Sn is a competing phase."], "structure": {"cell": {"a": 4.135, "c": 8.115}, "sites": [["Ga", "1a", 0, 0, 0], ["Ga", "4i", 0, 0.5, 0.2415], ["Al", "1c", 0.5, 0.5, 0], ["Sn", "1b", 0, 0, 0.5]], "relaxed_in": "r²SCAN", "starting_structure": "a calculated one from the Alexandria database"}, "values": {"sites": {"Sn": {"isomer_shift_mm_per_s": 2.53, "quadrupole_splitting_mm_per_s": 0.16, "Vzz_1e21_V_per_m2": -1.98, "asymmetry": 0, "Vzz_axis": "along c"}}}, "ground_state": {"method": "r²SCAN", "program": "dft", "energy_above_hull_meV_per_atom": 136, "magnetic_order": "none"}, "notes_on_the_results": {"notes": ["At Sn, a coarser mesh of k-points changes the quadrupole splitting by 0.03 mm/s.", "By Löwdin's projections, Sn's valence shell holds 1.41 s and 2.31 p electrons, of which the p orbital along the axis of Vzz holds 0.77 electrons, and the two across it 0.77 each on average. These counts move charge from anions to cations, so they compare only between sites with like neighbours, and to about 0.03 electron. In our tests an imbalance of under 0.2 electron followed the gradient poorly. In a few test crystals an s electron was worth about +3.6 mm/s of shift, and a p electron −0.4."]}, "run_times": {"this_property": ["r²SCAN single point with electric field gradients (7 atoms, 2,744 k-points): 19 s on 16 vCPUs (Intel Xeon).", "r²SCAN single point with electric field gradients (7 atoms, 1,352 k-points): 38 s on 4 vCPUs (Intel Xeon).", "r²SCAN single point (7 atoms, 576 k-points): 29 s on 4 vCPUs (Intel Xeon).", "Together these used 9.5 vCPU-minutes."]}}